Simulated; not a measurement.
{"formula": "ZnCoFe4O8", "space_group": "R3m", "property": "magnetic ground state among collinear orders", "method": {"name": "r²SCAN+U (U = 2.3 eV on Co and 2.5 eV on Fe)", "program": "dft", "known_error": "On oxides and halides with a U in our tests, it told rightly whether a magnet has a net moment or is an antiferromagnet in 158 of 184, missed measured ordered moments by 0.3 μB on average, and gave an order to 10 of 11 that really have none. Its competing phases and elements may have used any of our builds. Put on one zero, their energies agreed within 0.13 meV per atom in nine of ten, but about one magnetic run in fifty ended in another state."}, "notes": ["The moments are spins alone, and a site's is that within a sphere whose radius is about 0.4 of its atom's shortest bond.", "A label such as Fe1 counts that element's sites, in the structure's order.", "In our tests on oxides, the gap in r²SCAN with a U missed measured ones by 0.5 eV on average, and was about as often too wide as too narrow."], "caution": "Some of these results are doubtful; see the notes after them.", "values": {"magnetic_order": "ferrimagnetic", "kind_of_order_is_decided_in_this_method": true, "net_moment_μB_per_formula_unit": 7.0, "magnetisation_T": 0.54, "site_moments_μB": {"Co": -2.41, "Fe1": -3.77, "Fe2": 3.95, "O1": 0.29, "O2": 0.11, "O3": 0.19}, "list_of_orders": [{"order": "the ground state's order (spins opposed in none of the Fe2–Fe2 pairs at 2.95 Å, all of the Co–Fe2 pairs at 3.48 Å, all of the Fe1–Fe2 pairs at 3.50 Å and all of the Co–Fe2 pairs at 3.55 Å)", "energy_meV_per_magnetic_atom": -147}, {"order": "spins opposed in none of the Fe2–Fe2 pairs at 2.95 Å, all of the Co–Fe2 pairs at 3.48 Å, all of the Fe1–Fe2 pairs at 3.50 Å and none of the Co–Fe2 pairs at 3.55 Å", "energy_meV_per_magnetic_atom": -114}, {"order": "spins opposed in none of the Fe2–Fe2 pairs at 2.95 Å, none of the Co–Fe2 pairs at 3.48 Å, all of the Fe1–Fe2 pairs at 3.50 Å and none of the Co–Fe2 pairs at 3.55 Å", "energy_meV_per_magnetic_atom": -98}, {"order": "Co opposed to Fe (spins opposed in none of the Fe2–Fe2 pairs at 2.95 Å, all of the Co–Fe2 pairs at 3.48 Å, none of the Fe1–Fe2 pairs at 3.50 Å and all of the Co–Fe2 pairs at 3.55 Å)", "energy_meV_per_magnetic_atom": -53}, {"order": "parallel spins", "energy_meV_per_magnetic_atom": 0}]}, "measured": ["Measured on Co0.5Zn0.5Fe2O4 (alloy, Fd-3m): saturation moment per atom 0.8286 μB (nanostructure, 4 K, VSM to 10 T)."], "structure": {"cell": {"a": 5.962, "c": 14.606}, "sites": [["Zn", "3a", 0, 0, 0], ["Co", "3a", 0, 0, 0.3766], ["Fe", "3a", 0, 0, 0.6218], ["Fe", "9b", 0.169, 0.831, 0.8318], ["O", "3a", 0, 0, 0.2413], ["O", "3a", 0, 0, 0.754], ["O", "9b", 0.1558, 0.8442, 0.0896], ["O", "9b", 0.1733, 0.8267, 0.5772]], "relaxed_in": "r²SCAN+U (U = 2.3 eV on Co and 2.5 eV on Fe)", "starting_structure": "a calculated one from the Materials Project"}, "ground_state": {"method": "r²SCAN+U", "program": "dft", "energy_above_hull_meV_per_atom": 24}, "notes_on_the_results": {"notes": ["By their coarse meshes of k-points, the list's energies can be several meV off.", "Another structure of this formula, one from the Materials Project in space group F-43m, lies 18 meV per atom below the crystal.", "Spins are parallel out to 3.02 Å, and opposed in all of the Co–Fe2 pairs at 3.47 Å and in all of the Fe1–Fe2 pairs at 3.48 Å.", "This is the lowest state found from 13 collinear starts. The list's distances and energies, per Co or Fe atom, are from rougher runs with fewer k-points, on the structure relaxed from parallel spins. With the two compared states relaxed and with the full k-points, this state lies 154 meV per Co or Fe atom below parallel spins. The list leaves out further states, from −95 up.", "The electrons with a U may settle in several states, and this is the lowest that a search found in this cell."]}}